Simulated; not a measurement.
{"formula": "CuAu", "space_group": "C2/m", "property": "Mössbauer parameters", "of": {"nucleus": "197Au"}, "method": {"name": "r²SCAN", "program": "dft", "known_error": "Those of linear gold(I) were 11 to 38% too small, and those of square-planar gold(III) up to 1.9 mm/s off, most of all where the measured one is near zero."}, "notes": ["Spin–orbit coupling is left out, which can move the gradients at and beside Au. In our tests it moved some heavy elements' by next to nothing, and Bi's in Bi₂Se₃ by over half."], "caution": "The crystal's structure or ground state is in some doubt; see the notes after the results.", "values": {"sites": {"Au": {"isomer_shift_mm_per_s": null, "quadrupole_splitting_mm_per_s": 0.68, "Vzz_1e21_V_per_m2": 6.15, "asymmetry": 0.54, "Vzz_axis": "at 63° to its shortest bond (to Cu)"}}}, "structure": {"cell": {"a": 9.441, "b": 2.792, "c": 4.582, "beta": 105.77}, "sites": [["Cu", "4i", 0.1402, 0, 0.3518], ["Au", "4i", 0.3881, 0, 0.1682]], "relaxed_in": "r²SCAN", "starting_structure": "a calculated one from the Alexandria database"}, "ground_state": {"method": "r²SCAN", "program": "dft", "energy_above_hull_meV_per_atom": 16, "magnetic_order": "none"}, "notes_on_the_results": {"notes": ["The parameters are for atoms at rest. Velocities are for the γ ray of 77.3 keV. The splitting has the sign of eQVzz, for the ground level's tabulated quadrupole moment Q of +547 mb (Stone, IAEA, INDC(NDS)-0833, 2021).", "At Au the isomer shift comes out as +1.18 mm/s.", "By Löwdin's projections in the DFT code, Au's d orbitals hold 9.76 electrons, and dxy + dx²−y² − (dxz + dyz)/2 − dz² is −0.02, with z along the axis of Vzz. These counts move charge from anions to cations, so they compare only between sites with like neighbours, and to about 0.03 electron. A positive imbalance makes Vzz more positive, but uneven p orbitals, which aren't counted, often outweigh it.", "The isomer shift is against a source in Pt, from the density at the nucleus by a straight line that is fitted to the measured shifts of 12 sites. It misses those by nearly a fifth of their range, so the shift isn't given as a value.", "The remaining notes are on the crystal's structure and ground state.", "The crystal lies 16 meV per atom above another structure of this formula, a measured one (COD 9004223) in space group P4/mmm."]}, "run_times": {"this_property": ["r²SCAN single point with electric field gradients (4 atoms, 19,200 k-points): 63 s on 16 vCPUs (Intel Xeon).", "r²SCAN single point with electric field gradients on a coarser k-mesh as a check (4 atoms, 7,290 k-points): 2.6 min on 4 vCPUs (Intel Xeon).", "r²SCAN single point (4 atoms, 3,888 k-points): 29 s on 16 vCPUs (Intel Xeon).", "Together these used 35 vCPU-minutes."]}}